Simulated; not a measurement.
{"step": "acac* → CH3C(CH)O* + CH3CO*", "abbreviations": {"acac": "acetylacetonate, C5H7O2"}, "face": "Ir(100)", "about": "Part of a network of reactions for the thermal atomic layer deposition of Ir on itself. The slab was cut from the crystal at rev-vdW-DF2's lattice (a = 3.859 Å), and is 7.7 Å thick, with its lowest 60% of atoms held. In rev-vdW-DF2 its surface energy is 22% above that of the lowest face that was tried, (111). In rev-vdW-DF2's tests of this slab with Cl, CO and an adatom, a finer k-mesh than the energies' moved an energy of adsorption by up to 0.009 eV (0.5%), a wider cell (where the site was the same) by 0.02 eV (0.9%), and more held layers by 0.06 eV (3.3%), where the percentages are of those energies' mean size. This face is as it was cut. A real clean Ir(100) takes on a denser, nearly hexagonal top layer, which many adsorbates undo, and which wasn't calculated.", "method": "Plane-wave PAW DFT in our DFT code. rev-vdW-DF2 made the structures and vibrations, from starts that learned potentials proposed, and r²SCAN+rVV10, optB88-vdW and RPBE are single points on those structures. optB88-vdW is close kin to rev-vdW-DF2, so their agreement shows little, and RPBE has no dispersion, so it binds large fragments too weakly. A star marks what is adsorbed. Each fragment is alone in its cell on a clean face, where a film that grows is crowded and rough. Energies are electronic, with no zero-point energy unless they say so. The slab is Ir80, with its lowest 48 atoms held, in a cell of 1.19 nm² by 25 Å, with a dipole correction. Its k-mesh is 2×2 shifted for structures and 3×3 shifted for energies, which are extrapolated from a Gaussian smearing of 0.2 eV. Each energy had a search for lower electronic states. rev-vdW-DF2's also tested for a magnet, and the other methods have spin only where it found one. Wavenumbers are with the slab held still, so by the reduced mass the stretch of a bond to one of its atoms is too low, by up to about half where that atom is much the lighter. Reactants and products are each at their lowest found, and apart, from runs that aren't among those timed here. Atoms count as bonded within 1.22 times the sum of their covalent radii plus 0.1 Å, and hollows of different stacking aren't told apart.", "search": "The learned potential PET-MAD began 18 scans and 40 guesses with the bonds half made, and refined the lowest, which it also tried at 24 other places. Another learned potential climbed from 32 copies of the lowest tops. DFT tried 4 of the lowest paths, and a lower one may exist. Moves between sites and conformers are taken to be faster than the step. One calculator jumped between all these structures, which is the likely cause of any warning on its trajectory's energy.", "known_errors": ["Against 15 barriers of small molecules on Ru, Rh, Ir and NiAl, derived from measurements (three are those of functionals that match molecular beams, one of them RPBE), the mean absolute error was 0.41 eV (46% of the mean size) in rev-vdW-DF2, 0.50 (55%) in r²SCAN+rVV10, 0.35 (39%) in optB88-vdW and 0.16 (18%) in RPBE. On average rev-vdW-DF2 put the 7 from the gas 0.56 eV (77%) too low, the 5 splittings on the surface 0.29 eV (31%) too low and the 3 recombinations 0.28 eV (22%) too high. In rev-vdW-DF2, 29 differences between them of over 0.2 eV (0.87 on average) were 58% off, and 86% had the right sign. So rev-vdW-DF2 missed our pass mark (0.2 eV and 25%, with differences under 50% off and 85% right in sign). RPBE met it. Trends between faces are barely tested. No measured case had a halogen, a precursor or a large ligand, or was on Mo or a silicide.", "A random 162 steps were searched again on PET-MAD alone, about three times as hard and from another seed. In rev-vdW-DF2 its top was over 0.1 eV lower (about 14% of a typical barrier) in 24, and that much higher in 11. Only 10 of the lower ones were converged saddles that lead to the products, and those were at most 0.5 eV lower.", "As a test of the program alone, VASP made r²SCAN+rVV10 single points on the same structures for 1099 steps of smaller fragments without spin. Its barriers differed from our DFT code's by a mean 0.004 eV (0.6% of their mean size), and by at most 0.03."], "outcome": "The top is a saddle that was converged on DFT's forces, with a negative curvature along its mode. DFT relaxations from its two sides gave the structures before and after it. Those could stop at 0.05 eV/Å, so either may be a shelf and no true minimum.", "top_above_the_reactants_eV": {"rev-vdW-DF2": 0.41, "r²SCAN+rVV10": 0.4, "optB88-vdW": 0.41, "RPBE": 0.35, "range": "0.06 eV, 15% of their mean size (0.01 eV without RPBE)"}, "reaction_energy_eV": {"rev-vdW-DF2": -0.74, "r²SCAN+rVV10": -0.91, "optB88-vdW": -0.71, "RPBE": -0.7, "range": "0.21 eV, 27% of their mean size (0.20 eV without RPBE)", "signs": "agree"}, "rates": {"about": "By transition-state theory, at kT/h over the highest in free energy of the top and the two sides, with no tunnelling, diffusion or count of equivalent paths. Where two fragments meet, a constant is per site, and is to be multiplied by both coverages. The adsorbate's atoms vibrate harmonically on a rigid slab, with imaginary modes and those under 50 cm⁻¹ raised to that, which understates the entropy of what is loosely bound.", "°C": [200, 300, 400], "forward": {"rev-vdW-DF2_zero_point_change_to_the_top_eV": -0.04, "rev-vdW-DF2_prefactor_over_the_top_at_300_°C_per_s": "1.0e+13", "log10_rate_constant_per_s": {"rev-vdW-DF2": [9.0, 9.8, 10.3], "r²SCAN+rVV10": [9.1, 9.8, 10.4], "optB88-vdW": [9.0, 9.7, 10.3], "RPBE": [9.7, 10.3, 10.8], "range": [0.7, 0.6, 0.5], "range_without_RPBE": [0.1, 0.1, 0.1]}}, "backward": {"rev-vdW-DF2_zero_point_change_to_the_top_eV": 0.01, "rev-vdW-DF2_prefactor_over_the_top_at_300_°C_per_s": "5.0e+12", "log10_rate_constant_per_s": {"rev-vdW-DF2": [0.3, 2.4, 4.0], "r²SCAN+rVV10": [-1.5, 1.0, 2.8], "optB88-vdW": [0.6, 2.7, 4.2], "RPBE": [1.4, 3.4, 4.8], "range": [2.9, 2.4, 2.0], "range_without_RPBE": [2.1, 1.7, 1.4]}}}, "in_rev-vdW-DF2": {"apart": {"acac*": "C to 1 Ir (×2); O to 1 Ir (×2); C to 2 Ir", "CH3CO*": "C to 2 Ir; O to 2 Ir", "CH3C(CH)O*": "C to 2 Ir; O to 2 Ir"}, "along_the_path": {"before": {"eV_against_the_top_on_the_structures_mesh": -0.43, "parting_C5–C7_Å": 1.48, "bonded": "C to 1 Ir (×2); O to 1 Ir (×2); C to 2 Ir"}, "top": {"eV_against_the_top_on_the_structures_mesh": 0.0, "parting_C5–C7_Å": 1.95, "bonded": "C to 1 Ir (×2); O to 1 Ir (×2); C to 2 Ir"}, "after": {"eV_against_the_top_on_the_structures_mesh": -0.79, "parting_C5–C7_Å": 2.95, "bonded": "C to 2 Ir (×2); O to 2 Ir (×2)"}}, "at_the_top": {"bonds_to_the_slab_Å": {"C5–Ir(s)": [2.02], "O6–Ir(s)": [2.09], "C7–Ir(s)": [2.12, 2.15], "C9–Ir(s)": [2.24], "O14–Ir(s)": [2.01]}, "own_bonds_Å": {"C1–C5": 1.5, "C5–O6": 1.28, "C7–C9": 1.47, "C9–C10": 1.51, "C9–O14": 1.33}, "bader_charge_e": -0.69, "bader_charges_e": {"C1": 0.03, "C5": 0.66, "O6": -1.02, "C7": -0.27, "C9": 0.59, "C10": 0.03, "O14": -0.98}, "work_function_eV": {"clean": 5.81, "with_it": 4.95}, "d_band_centre_of_the_bonded_atoms_when_clean_eV": -2.02, "largest_move_of_a_slab_atom_Å": 0.22, "wavenumbers_cm-1": "256i 114 132 135 162 191 194 213 220 289 307 344 381 459 533 569 607 616 816 904 939 974 978 997 1073 1088 1197 1240 1329 1332 1343 1407 1412 1416 1424 2929 2931 2994 3002 3033 3046 3054", "structure_Å": "C1 0.00 0.00 3.24; H2 -1.09 0.11 3.21; H3 0.41 0.46 4.16; H4 0.24 -1.08 3.26; C5 0.66 0.58 2.03; O6 1.94 0.64 2.04; C7 -0.22 2.29 1.71; H8 -1.15 2.25 2.29; C9 0.68 3.37 2.14; C10 0.21 4.27 3.26; H11 0.61 3.88 4.21; H12 -0.89 4.32 3.31; H13 0.61 5.28 3.10; O14 2.00 3.37 1.99; Ir(s) -0.20 0.76 0.20; Ir(s) 2.61 0.79 0.07; Ir(s) -0.23 3.67 0.10; Ir(s) 2.56 3.58 0.07"}}, "run_times": ["a search for a fragment's poses with the learned potential PET-MAD (94 atoms): 1,324 s on 16 vCPUs (Intel Xeon).", "a search for a step's saddles with the learned potential PET-MAD (94 atoms): 1,066 s on 16 vCPUs (AMD EPYC).", "rev-vdW-DF2 search for a saddle and its ends in our DFT code, with the learned potential PET-MAD choosing the steps, 2 runs (94 atoms): 621 to 1,279 s each on 16 vCPUs (AMD EPYC).", "rev-vdW-DF2 relaxation of a slab in our DFT code (80 atoms): 58 s on 16 vCPUs (Intel Xeon).", "rev-vdW-DF2 single point on a slab in our DFT code, with a search for lower electronic states, 3 runs (80 to 94 atoms): 29 to 1,144 s each on 16 vCPUs (AMD EPYC, Intel Xeon).", "r²SCAN+rVV10 single point on a slab in our DFT code, with a search for lower electronic states, 2 runs (80 to 94 atoms): 193 to 261 s each on 16 vCPUs (AMD EPYC).", "optB88-vdW single point on a slab in our DFT code, with a search for lower electronic states, 2 runs (80 to 94 atoms): 49 to 100 s each on 16 vCPUs (AMD EPYC, Intel Xeon).", "RPBE single point on a slab in our DFT code, with a search for lower electronic states, 2 runs (80 to 94 atoms): 56 to 77 s each on 16 vCPUs (AMD EPYC, Intel Xeon).", "searches for saddles and their ends with a learned potential, and not DFT (94 atoms): 6 s on one shared H100.", "rev-vdW-DF2 force constants of an adsorbate by finite differences in our DFT code, 3 runs (94 atoms): 840 to 1,000 s each on 16 vCPUs (AMD EPYC, Intel Xeon)."]}